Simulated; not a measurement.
{"formula": "Cu2Al2TeSe3", "space_group": "C2", "property": "point defect", "of": {"defect": "Mg on Cu's site"}, "method": {"name": "r²SCAN supercell at one k-point, searched from several starting structures in PBEsol, corrected for its size, and set against HSE06's band edges", "program": "VASP 6.6.1, with our DFT code for the band edges and the permittivity, and pydefect 0.10.1 for the correction", "known_error": "Twenty donors' levels were 0.15 eV from measured ones on average, but the seven deeper than 0.1 eV were 0.4 off and the worst 1.4; formation energies were 0.5 eV off for Schottky and Frenkel pairs, nearly all in halides, and a like calculation of neutral oxygen vacancies was 0.8 eV off."}, "notes": ["Charges from +1 to −1 were calculated, in a supercell of 48 atoms whose images lie 10.7 Å apart. There, at one mean-value k-point, away from Γ, VASP relaxed twelve defect structures with PBEsol, and then, with r²SCAN, the best at each charge that the defect held. A relaxation stops, often at its first step in the second functional, once it is predicted to gain under 4 meV more in the first or 8 meV in the second, and that gain is counted. One that runs out of steps may have up to 50 meV left. The size correction (after Kumagai and Oba) uses a static permittivity of 9.1 to 9.6 by axis.", "This Mg has its usual valence at a charge of +1, so at −1 the last electrons may be trapped on the host's atoms beside it, or lie in its own 3s shell. Only the nearest neighbours are listed, so longer bonds may be left out.", "The remaining notes are on the crystal's structure and ground state.", "r²SCAN puts Cu's and Ag's filled d levels too high, so such a compound's gap is typically 0.6 to 1.1 eV too narrow, and can close."], "structure": {"cell": {"a": 12.59, "b": 5.707, "c": 5.71, "beta": 116.33}, "sites": [["Cu", "4c", 0.1308, 0, 0.8678], ["Al", "4c", 0.1294, 0.5241, 0.3908], ["Te", "2a", 0, 0.2559, 0], ["Se", "2b", 0, 0.7636, 0.5], ["Se", "4c", 0.25, 0.2647, 0.746]], "relaxed_in": "r²SCAN", "starting_structure": "a calculated one from the Open Quantum Materials Database"}, "values": {"host_band_gap_eV": 2.09, "stable_charges": [1, -1], "transition_levels": [{"charges": "+1/-1", "above_valence_band_eV": 1.94, "below_conduction_band_eV": 0.15}], "formation_energy_with_fermi_level_at_valence_band_top_eV": {"+1": -0.21, "-1": 3.67}, "formation_energy_with_fermi_level_in_mid_gap_eV": 0.84, "growth_for_these_energies": {"favours_the_defect": "most", "chemical_potentials_from_elements_at_0_K_eV": {"Mg": -2.15, "Cu": 0.0}, "in_equilibrium_with": ["the phases into which the crystal would decompose, in its place", "elemental Cu", "solid CuAlSe₂ from the Materials Project", "solid MgAl₂Se₄ (structure by analogy)"]}}, "ground_state": {"method": "r²SCAN", "program": "our DFT code", "energy_above_hull_meV_per_atom": 16, "magnetic_order": "none"}, "notes_on_the_results": {"notes": ["Aligned by the mean electrostatic potential, HSE06's valence-band top lies 0.64 eV below r²SCAN's, and its conduction-band bottom 0.06 eV above r²SCAN's, whose gap is 1.38 eV with the supercell's settings. These values leave out spin–orbit coupling, which narrows the ground state's gap by 0.04 eV. Unless it is said below, a deep level stays put while those edges move, so its depth changes by that edge's shift.", "The level (+1/−1) takes more than one electron at once (negative U), and there the charge 0 lies 0.12 eV higher by a hydrogen-like estimate.", "At a charge of +1, it has 3 Se at 2.54 Å and 1 Te at 2.71 Å, where Cu had 3 Se at 2.44 Å and 1 Te at 2.55 Å. At a charge of −1, it has 3 Se at 2.53 to 2.70 Å, 1 Cu at 2.69 Å and 1 Te at 2.69 Å, where Cu had 3 Se at 2.44 Å and 1 Te at 2.55 Å, and lies 0.4 Å off the site, and one Cu atom has moved 1.3 Å towards the defect's site.", "These energies put the crystal 16 meV per atom above its competing phases of other formulas, which is within the functional's error, so it is taken as level with them, which narrows the chemical potentials' range or fixes them.", "With the Fermi level less than 0.21 eV above the valence-band top its energy is below zero, so it would form until it had pushed the Fermi level back."]}, "run_times": {"this_property": ["Our DFT code, r²SCAN single point (8 atoms, 48 k-points): 7 s on 4 vCPUs (Intel Xeon 6975P-C).", "Our DFT code, HSE06 single point with band energies (8 atoms, 75 k-points, bands at 2 k-points): 97 s on 16 vCPUs (AMD EPYC).", "Our DFT code, r²SCAN single point with band energies (8 atoms, 5×5×5 k-mesh, bands at 4 k-points): 20 s on 4 vCPUs (AMD EPYC).", "Our DFT code, r²SCAN DFPT Γ-point phonons, permittivity and Born charges with their ground state (8 atoms, 128 k-points, further k-points of its own for the field's response): 79 s on 16 vCPUs (AMD EPYC).", "pydefect, finite-size charge corrections, 14 runs: 2 to 3 s each on 4 vCPUs (AMD EPYC), summing to 29 s.", "Its runs, timed or not, include those on the perfect crystal, and any on an element, but not those behind its hull of competing phases."]}}